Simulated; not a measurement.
{"formula": "Cu3SbF12", "space_group": "Im-3m", "property": "phonon spectrum", "method": {"name": "harmonic phonons by finite displacements in r²SCAN", "program": "Our DFT code for the forces and phonopy 4.13 for the interpolation, with our own scripts for the force constants and sums", "known_error": "In our tests of r²SCAN, 11 of 136 crystals with a measured structure had an imaginary mode, and in 7 crystals whose lowest mode was at 20i to 73i cm⁻¹, VASP's lay within 9 cm⁻¹ of it."}, "notes": ["The force constants are from frozen waves at 3 distinct wavevectors, on a superlattice that is at least 13 Å across.", "The electrons are smeared by 0.15 eV, which weakens any anomaly that comes from the Fermi surface.", "The zone's boundary is listed only where a wave doubles the cell.", "The k-points can move a metal's low modes far: in our tests a denser mesh raised one by half in one metal, and made a large imaginary one real in another.", "The spectrum is that of this magnetic state, and weak moments that the real metal lacks could hide an instability.", "The dispersion's lines are in the reciprocal axes of the conventional cell, and run from Γ up to the wave that doubles the primitive cell. A point with * is interpolated, which is least sure for the lowest branches, and can make a real mode imaginary.", "A negative frequency is an imaginary one.", "The values leave out spin–orbit coupling.", "The remaining notes are on the crystal's structure and ground state.", "Without a U, r²SCAN can turn an insulating oxide or halide with moments into a metal.", "r²SCAN can give a metal moments that are too large, or that the real one lacks, and can choose the wrong order."], "caution": "Some of these results are doubtful; see the notes after them.", "values": {"has_imaginary_modes": true, "most_imaginary_frequency_cm-1": -86, "most_imaginary_at": "H", "highest_frequency_cm-1": 698, "optical_frequencies_at_gamma_cm-1": [-85, -85, -85, 110, 110, 110, 137, 137, 137, 150, 150, 150, 175, 175, 175, 189, 189, 189, 199, 199, 199, 213, 220, 220, 220, 254, 254, 254, 292, 292, 292, 317, 317, 317, 404, 404, 444, 444, 444, 585, 585, 665, 697, 697, 697], "frequencies_at_zone_boundary_cm-1": {"H": [-86, -86, -86, 61, 61, 61, 76, 76, 76, 138, 138, 138, 148, 148, 148, 184, 184, 184, 199, 199, 199, 204, 204, 204, 205, 205, 205, 251, 251, 251, 271, 271, 289, 289, 289, 331, 331, 331, 444, 444, 444, 446, 590, 590, 653, 698, 698, 698], "N": [-61, -52, -46, 62, 74, 79, 89, 98, 114, 124, 126, 130, 139, 152, 156, 156, 169, 169, 202, 206, 209, 220, 223, 224, 224, 229, 230, 242, 243, 246, 254, 262, 274, 284, 287, 296, 321, 356, 410, 444, 453, 458, 601, 639, 652, 659, 672, 697]}, "dispersion_cm-1": {"(ζ, 0, 0)": {"ζ = 0": [-85, -85, -85, 0, 0, 0, 110, 110, 110, 137, 137, 137, 150, 150, 150, 175, 175, 175, 189, 189, 189, 199, 199, 199, 213, 220, 220, 220, 254, 254, 254, 292, 292, 292, 317, 317, 317, 404, 404, 444, 444, 444, 585, 585, 665, 697, 697, 697], "ζ = 1/2*": [-85, -57, -57, 46, 46, 88, 88, 97, 105, 105, 137, 140, 144, 152, 154, 154, 174, 174, 196, 196, 199, 212, 212, 222, 222, 224, 228, 242, 242, 253, 255, 259, 277, 292, 292, 323, 323, 350, 431, 444, 444, 451, 587, 617, 656, 670, 697, 697], "ζ = 11/12*": [-86, -84, -84, 61, 61, 65, 75, 75, 79, 135, 135, 138, 149, 149, 149, 182, 183, 183, 199, 201, 201, 204, 204, 205, 205, 205, 207, 251, 251, 251, 270, 270, 289, 289, 291, 329, 330, 330, 444, 444, 444, 446, 590, 592, 653, 696, 698, 698], "ζ = 1": [-86, -86, -86, 61, 61, 61, 76, 76, 76, 138, 138, 138, 148, 148, 148, 184, 184, 184, 199, 199, 199, 204, 204, 204, 205, 205, 205, 251, 251, 251, 271, 271, 289, 289, 289, 331, 331, 331, 444, 444, 444, 446, 590, 590, 653, 698, 698, 698]}, "(ζ, ζ, 0)": {"ζ = 0": [-85, -85, -85, 0, 0, 0, 110, 110, 110, 137, 137, 137, 150, 150, 150, 175, 175, 175, 189, 189, 189, 199, 199, 199, 213, 220, 220, 220, 254, 254, 254, 292, 292, 292, 317, 317, 317, 404, 404, 444, 444, 444, 585, 585, 665, 697, 697, 697], "ζ = 1/4*": [-76, -73, -65, 35, 57, 78, 97, 112, 116, 119, 126, 127, 148, 149, 154, 164, 170, 171, 192, 193, 203, 209, 210, 212, 218, 224, 230, 240, 244, 249, 249, 274, 283, 294, 300, 307, 319, 383, 408, 444, 449, 450, 592, 604, 662, 683, 686, 697], "ζ = 1/2": [-61, -52, -46, 62, 74, 79, 89, 98, 114, 124, 126, 130, 139, 152, 156, 156, 169, 169, 202, 206, 209, 220, 223, 224, 224, 229, 230, 242, 243, 246, 254, 262, 274, 284, 287, 296, 321, 356, 410, 444, 453, 458, 601, 639, 652, 659, 672, 697]}, "(ζ, ζ, ζ)": {"ζ = 0": [-85, -85, -85, 0, 0, 0, 110, 110, 110, 137, 137, 137, 150, 150, 150, 175, 175, 175, 189, 189, 189, 199, 199, 199, 213, 220, 220, 220, 254, 254, 254, 292, 292, 292, 317, 317, 317, 404, 404, 444, 444, 444, 585, 585, 665, 697, 697, 697], "ζ = 1/2*": [-46, -46, -46, 79, 79, 79, 107, 107, 107, 124, 125, 125, 157, 157, 157, 164, 164, 164, 203, 212, 212, 225, 225, 225, 231, 231, 231, 241, 241, 241, 261, 261, 272, 272, 272, 296, 353, 353, 353, 457, 457, 457, 640, 640, 656, 656, 656, 673], "ζ = 1": [-86, -86, -86, 61, 61, 61, 76, 76, 76, 138, 138, 138, 148, 148, 148, 184, 184, 184, 199, 199, 199, 204, 204, 204, 205, 205, 205, 251, 251, 251, 271, 271, 289, 289, 289, 331, 331, 331, 444, 444, 444, 446, 590, 590, 653, 698, 698, 698]}}, "density_of_states": {"bin_width_cm-1": 40, "percent_of_modes": [0, 5, 9, 12, 7, 18, 10, 8, 2, 1, 2, 6, 0, 0, 1, 3, 5, 4], "percent_imaginary": 6.2}, "mean_frequency_cm-1": null, "zero_point_energy_meV_per_atom": null, "vibrational_entropy_J_per_K_mol_atoms": null, "isochoric_heat_capacity_J_per_K_mol_atoms": null}, "structure": {"cell": {"a": 7.748}, "sites": [["Cu", "6b", 0, 0.5, 0.5], ["Sb", "2a", 0, 0, 0], ["F", "12d", 0.25, 0, 0.5], ["F", "12e", 0.242, 0, 0]], "relaxed_in": "r²SCAN", "starting_structure": "a calculated one from the Materials Project"}, "ground_state": {"method": "r²SCAN", "program": "our DFT code", "energy_above_hull_meV_per_atom": 71, "magnetic_order": "antiferromagnetic"}, "notes_on_the_results": {"notes": ["The imaginary modes weren't calculated again with more k-points, although too few can make one where the bands are steep.", "There are imaginary modes at 3 of the 3 wavevectors that were calculated. The lowest calculated mode is 86i cm⁻¹ at H. It has 100% of its kinetic energy on F. F moves furthest. So in r²SCAN the crystal would distort at 0 K, but that functional can invent such a mode in a magnetic metal. In our test it gave a stable ferromagnet (hcp Co) a mode of about 250i cm⁻¹ in two codes, where PBEsol has a real one at 266 cm⁻¹.", "The sums over the modes don't count as values, since they need every mode to be real. With every imaginary mode, which is 6.2% of all, taken as a real one of the same size, the sums over the zone give a mean frequency of 265 cm⁻¹, a zero-point energy of 49.4 meV per atom, and at 298 K an entropy of 26.5 and a heat capacity of 21.2 J/(K·mol of atoms). The lowest gap in the spectrum runs from 458 to 585 cm⁻¹.", "It's calculated as a metal, without LO–TO splitting, so if the real crystal has a gap, the top of each band of modes may be too low.", "The forces are those of its calculated antiferromagnetic order at 0 K.", "The remaining notes are on the crystal's structure and ground state.", "The ground state's Fermi level lies about 0.2 eV below a gap of about 0.6 eV, with 2 holes between them for every 32 atoms."]}, "run_times": {"this_property": ["Our DFT code, r²SCAN single point, 17 runs (spin-polarised): from 19 s (32 atoms, 108 k-points) to 4.0 min (64 atoms, 54 k-points) on 16 vCPUs (AMD EPYC), summing to 35 min.", "phonopy, phonon spectrum and thermal properties from given force constants (16 atoms): 2 s on 4 vCPUs (AMD EPYC).", "phonopy, phonon density of states from given force constants (16 atoms): 2 s on 4 vCPUs (AMD EPYC).", "phonopy, phonon dispersion from given force constants (16 atoms): 2 s on 4 vCPUs (AMD EPYC).", "Together these used 9.3 vCPU-hours."]}}